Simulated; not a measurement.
{"formula": "BaNbF7", "space_group": "P2_1/m", "property": "surface energy and band edges", "of": {"face": "(0 0 1)", "termination": "F, with F at 0.71 Å beneath it as cut"}, "method": {"name": "r²SCAN on a slab, with HSE06 for the band edges that are marked so", "program": "dft", "known_error": "In our tests on ten faces, ionisation energies were on average 0.4 eV off in HSE06 and 0.8 in r²SCAN, and up to 1.1 and 1.7 too low (MgO), and seven faces' affinities 0.3 and 0.4 eV off on average, and up to 0.9 and 1.2; the surface energy is untested."}, "notes": ["The band edges are the crystal's own, and leave out the face's states in the gap.", "The cut isn't flat, but goes round some atoms.", "The cut breaks 10.7 Ba–F (2.67 to 2.71 Å) bonds per nm², for the two new faces together.", "The slab is bare and stoichiometric. A learned potential (PET-OMat) chose its cut and starting positions, from which r²SCAN relaxed it, with its middle held. A reconstruction may have been missed.", "The remaining notes are on the crystal's structure and ground state.", "The gap of a halide in r²SCAN is typically 25 to 35% too narrow, by our tests."], "caution": "The crystal's structure or ground state is in some doubt; see the notes after the results.", "structure": {"cell": {"a": 4.989, "b": 7.508, "c": 7.003, "beta": 94.12}, "sites": [["Ba", "2e", 0.0343, 0.25, 0.313], ["Nb", "2e", 0.4566, 0.25, 0.7832], ["F", "2e", 0.1582, 0.25, 0.9426], ["F", "2e", 0.5787, 0.25, 0.5182], ["F", "2e", 0.6254, 0.25, 0.0447], ["F", "4f", 0.1967, 0.0797, 0.6466], ["F", "4f", 0.3336, 0.5364, 0.2112]], "relaxed_in": "r²SCAN", "starting_structure": "a guess, made by putting other elements into a known structure and scaling its cell", "slab": {"atoms": 54, "thickness_A": 21.0, "surface_cell": {"a": 4.99, "b": 7.51, "gamma": 90.0}}}, "values": {"surface_energy_J_per_m2": 0.39, "ionisation_energy_eV": 9.8, "electron_affinity_eV": 4.37, "ionisation_energy_hse06_eV": 10.99, "electron_affinity_hse06_eV": 4.03, "gap_at_face_eV": 4.97, "filled_surface_states_above_valence_top_eV": 0.47, "tensile_surface_stress_averaged_over_directions_N_per_m": 0.8, "outer_atoms_move_out_from_slab_middle_A": {"F": -0.17}}, "ground_state": {"method": "r²SCAN", "program": "dft", "energy_above_hull_meV_per_atom": 8, "magnetic_order": "none"}, "notes_on_the_results": {"notes": ["The remaining notes are on the crystal's structure and ground state.", "The crystal lies 8 meV per atom above another structure of this formula, one built by analogy with a form of BaTaF₇, in space group Pa-3."]}, "run_times": {"this_property": ["The learned potential PET-OMat, first guess at the structure, which DFT may not use (18 atoms): 17 s on 4 vCPUs (AMD EPYC).", "The learned potential PET-OMat, screening and relaxations of candidate slabs, 4 runs (at most 128 atoms): from 1.7 min (1 face) to 11 min (15 faces) on 16 vCPUs, summing to 17 min.", "r²SCAN relaxation in a fixed cell, 8 runs (cell with vacuum): from 22 s (36 atoms, 12 k-points, 7 steps) to 52 s (90 atoms, 6 k-points, 7 steps) on 16 vCPUs, summing to 4.3 min.", "r²SCAN single point, 9 runs (cell with vacuum): from 11 s (36 atoms, 15 k-points) to 31 s (90 atoms, 9 k-points) on 16 vCPUs (AMD EPYC), summing to 2.6 min.", "r²SCAN single point, 6 runs: from 15 s (18 atoms, 54 k-points) to 47 s (54 atoms, 4 k-points, cell with vacuum) on 4 vCPUs (AMD EPYC), summing to 2.4 min.", "r²SCAN single point with band energies, 4 runs (cell with vacuum): from 35 s (54 atoms, 15 k-points, bands at 22 k-points) to 72 s (90 atoms, 9 k-points, bands at 16 k-points) on 16 vCPUs (AMD EPYC), summing to 3.5 min.", "r²SCAN single point with band energies, 2 runs (18 atoms, bands at 1 k-point): 8 s (24 k-points) and 9 s (36 k-points) on 4 vCPUs (AMD EPYC).", "HSE06 single point with band energies (18 atoms, 24 k-points, bands at 3 k-points): 15 s on 16 vCPUs (AMD EPYC).", "HSE06 single point, 4 runs (cell with vacuum): from 30 s (36 atoms, 6 k-points) to 73 s (54 atoms, 4 k-points) on 16 vCPUs (AMD EPYC), summing to 3.1 min.", "Together these used 8.5 vCPU-hours.", "These runs were for 4 cuts of its faces together."]}}